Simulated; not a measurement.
{"formula": "HfN", "space_group": "P6_3/mmc", "property": "Bader charges", "method": {"name": "r²SCAN, with Bader's analysis of the density", "program": "our DFT code", "known_error": "In our tests on over 100 crystals, our DFT code's and VASP's mean charges of an element differed by 0.01 e in the median, and by about 0.3 e at most, in perchlorates, where our DFT code's match a calculation with all the electrons."}, "notes": ["Sites are numbered by element in the order of the structure's list, and are given only where an element's atoms differ by 0.05 e or more.", "A Bader charge is not an oxidation state: in a salt it's usually smaller, and in an alloy it also counts how the atoms share the space.", "Our own script averages the atoms' charges, and gives any maximum of the density on a bond between two like atoms of a non-metal or metalloid to those atoms.", "Electrons between the atoms, as in an electride, count as an atom's unless the density has a maximum there.", "The values leave out spin–orbit coupling."], "structure": {"cell": {"a": 3.17, "c": 10.685}, "sites": [["Hf", "2a", 0, 0, 0], ["Hf", "2c", "1/3", "2/3", 0.25], ["N", "4f", "1/3", "2/3", 0.6179]], "relaxed_in": "r²SCAN", "starting_structure": "a calculated one from the Open Quantum Materials Database"}, "values": {"mean_charges_e": {"Hf": 1.95, "N": -1.95}, "charges_of_unlike_sites_e": {"Hf1": 2.19, "Hf2": 1.71}, "mean_basin_volumes_Å3": {"Hf": 11.5, "N": 11.7}}, "ground_state": {"method": "r²SCAN", "program": "our DFT code", "energy_above_hull_meV_per_atom": 0, "magnetic_order": "none"}, "run_times": {"this_property": ["Our DFT code, r²SCAN single point with Bader charges (8 atoms, 1,280 k-points): 19 s on 4 vCPUs (AMD EPYC)."]}}